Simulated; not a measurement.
{"fragment": "Ni(CO)3", "formula": "NiC3O3", "face": "NiSi₂(111)", "about": "Part of a network of reactions for the thermal atomic layer deposition of NiSi2 on itself. The slab was cut from the crystal at rev-vdW-DF2's lattice (a = 5.437 Å), and is 10.9 Å thick, with its lowest 50% of atoms held and Si outermost. In rev-vdW-DF2 it had the lowest surface energy of 18 endings of 9 low-index faces that aren't polar, each in its smallest cell, at chemical potentials midway between those of the film's equilibria with its two neighbouring solids. In rev-vdW-DF2's tests of this slab with Cl, CO and an adatom, a finer k-mesh than the energies' moved an energy of adsorption by up to 0.02 eV (2.5%), a wider cell (where the site was the same) by 0.009 eV (1.1%), and more held layers by 0.01 eV (1.2%), where the percentages are of those energies' mean size.", "method": "Plane-wave PAW DFT. rev-vdW-DF2 made the structures and vibrations, from starts that learned potentials proposed, and r²SCAN+rVV10, optB88-vdW and RPBE are single points on those structures. optB88-vdW is close kin to rev-vdW-DF2, so their agreement shows little, and RPBE has no dispersion, so it binds large fragments too weakly. A star marks what is adsorbed. Each fragment is alone in its cell on a clean face, where a film that grows is crowded and rough. Energies are electronic, with no zero-point energy unless they say so. The slab is Ni36Si72, with its lowest 54 atoms held, in a cell of 1.15 nm² by 27.5 Å, with a dipole correction. Its k-mesh is 2×2 shifted for structures and 3×3 shifted for energies, which are extrapolated from a Gaussian smearing of 0.2 eV. Each energy had a search for lower electronic states. rev-vdW-DF2's also tested for a magnet, and the other methods have spin only where it found one. Free molecules and solids were relaxed in rev-vdW-DF2 too, in cells and meshes of their own, and each method has one cutoff for them and the slab. Atoms count as bonded within 1.22 times the sum of their covalent radii plus 0.1 Å, and hollows of different stacking aren't told apart. Wavenumbers are with the slab held still, so by the reduced mass the stretch of a bond to one of its atoms is too low, by up to about half where that atom is much the lighter.", "search": "The learned potential PET-MAD relaxed 112 starts, which were made by docking it at random sites. It then tried 96 changes to the lowest. Another learned potential relaxed 144 more starts. DFT relaxed 5 of the proposed structures.", "known_errors": ["Against 9 binding energies of H, O and small molecules on Ru, Rh and Ir, derived from measurements, the mean absolute error was 0.33 eV (29% of the mean size) in rev-vdW-DF2, 0.49 (43%) in r²SCAN+rVV10, 0.33 (29%) in optB88-vdW and 0.29 (25%) in RPBE. In rev-vdW-DF2, all of them were too strong. RPBE's error is mostly that of NH₃ and two alkanes, which it binds too weakly or not at all. In rev-vdW-DF2, 7 differences between them of over 0.2 eV (0.61 on average) were 25% off, and 100% had the right sign. So rev-vdW-DF2 missed our pass mark (0.2 eV and 25%, with differences under 50% off and 85% right in sign). Trends between faces are barely tested. No measured case had a halogen, a precursor or a large ligand, or was on Mo or a compound.", "In all 26 whole reactions that were checked against tabulated enthalpies (of metal halides, carbonyls and RuO₄), all four methods put the way from the gaseous precursor to the film too far uphill, by a mean 1.6 to 1.9 eV a molecule (47% to 57% of the mean size). Their spread doesn't show this error, and how it's shared among the steps is unknown.", "A random 75 early fragments were searched again, about three times as hard and from another seed. In rev-vdW-DF2 that found a state over 0.1 eV lower (3% of a mean formation energy) in 6 of them, by at most 0.8 eV. The larger ones among them had had about 50 to 65 starts on PET-MAD, where later ones have 112."], "first_starts_that_became_something_else_on_PET-MAD": {"Ni(OCCO)(CO)*": 1}, "formation_energy_eV": {"reaction": "Ni(solid) + 3 CH4(g) + 3 H2O(g) → Ni(CO)3* + 9 H2(g)", "rev-vdW-DF2": 5.14, "r²SCAN+rVV10": 5.91, "optB88-vdW": 4.81, "RPBE": 5.95, "range": "1.14 eV, 21% of their mean size (1.10 eV without RPBE)", "signs": "agree"}, "in_rev-vdW-DF2": {"bonded": "Ni to 1 Ni and 3 Si", "bonds_to_the_slab_Å": {"Ni1–Ni(s)": [2.61], "Ni1–Si(s)": [2.8, 2.8, 2.85]}, "own_bonds_Å": {"Ni1–C2": 1.81, "C2–O3": 1.15, "Ni1–C4": 1.82, "C4–O5": 1.15, "Ni1–C6": 1.82, "C6–O7": 1.15}, "bader_charge_e": -0.05, "bader_charges_e": {"Ni1": 0.42, "C2": 0.95, "O3": -1.11, "C4": 0.95, "O5": -1.11, "C6": 0.95, "O7": -1.11}, "work_function_eV": {"clean": 4.74, "with_it": 4.62}, "d_band_centre_of_the_bonded_atoms_when_clean_eV": -2.67, "largest_move_of_a_slab_atom_Å": 0.09, "wavenumbers_cm-1": "26 27 30 72 73 74 75 79 126 291 301 304 409 419 420 455 456 471 2016 2016 2054", "poses_and_their_eV_above_it_on_the_structures_mesh": [["Ni to 1 Ni and 3 Si", 0.0], ["Ni to 1 Ni and 2 Si; C to 1 Si", 0.15], ["Ni to 1 Ni and 3 Si; C to 1 Si (×2)", 0.17], ["Ni to 1 Si", 0.2]], "structure_Å": "Ni1 0.00 0.00 1.79; C2 -1.45 0.84 2.49; O3 -2.30 1.33 3.08; C4 1.46 0.83 2.48; O5 2.31 1.32 3.07; C6 0.01 -1.68 2.48; O7 0.01 -2.66 3.07; Ni(s) 0.03 -0.02 -0.82; Si(s) -1.86 -1.10 0.00; Si(s) 1.92 -1.11 0.00; Si(s) 0.03 2.16 0.00"}, "run_times": ["a search for a fragment's poses with the learned potential PET-MAD (115 atoms): 2,028 s on 16 vCPUs (AMD EPYC).", "relaxations with a learned potential, and not DFT (115 atoms): 40 s on one shared H100.", "rev-vdW-DF2 relaxation of a slab, 6 runs (108 to 115 atoms): 33 to 456 s each on 16 vCPUs (AMD EPYC).", "rev-vdW-DF2 single point on a slab, with a search for lower electronic states, 3 runs (108 to 115 atoms): 26 to 453 s each on 16 vCPUs (AMD EPYC).", "r²SCAN+rVV10 single point on a slab, with a search for lower electronic states, 2 runs (108 to 115 atoms): 128 to 320 s each on 16 vCPUs (AMD EPYC).", "optB88-vdW single point on a slab, with a search for lower electronic states, 2 runs (108 to 115 atoms): 47 to 60 s each on 16 vCPUs (AMD EPYC).", "RPBE single point on a slab, with a search for lower electronic states, 2 runs (108 to 115 atoms): 45 to 51 s each on 16 vCPUs (AMD EPYC).", "rev-vdW-DF2 force constants of an adsorbate by finite differences in the DFT code, 2 runs (115 atoms): 385 to 796 s each on 16 vCPUs (AMD EPYC, Intel Xeon)."]}